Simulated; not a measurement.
{"formula": "Zr5GaSb3", "space_group": "P6_3/mcm", "property": "Mössbauer parameters", "of": {"nucleus": "121Sb"}, "method": {"name": "r²SCAN", "program": "dft", "known_error": "In our tests its isomer shifts missed 16 measured ones by 0.5 mm/s on average, and its quadrupole couplings missed 83 measured ones of various elements, three of them Sb's, by 10% in the median."}, "notes": ["The parameters are for atoms at rest. Velocities are for the γ ray of 37.13 keV. The coupling is eQVzz, for the ground level's tabulated quadrupole moment Q of −543 mb (Stone, IAEA, INDC(NDS)-0833, 2021).", "The isomer shift is against InSb, from the density at the nucleus by a straight line that is fitted to the measured shifts of 16 sites. In our tests that line put InSb itself at +0.47 mm/s, and not at zero. How well it ranks similar crystals hasn't been tested.", "Spin–orbit coupling is left out, which can move the gradients at and beside Sb. In our tests it moved some heavy elements' by next to nothing, and Bi's in Bi₂Se₃ by over half."], "values": {"sites": {"Sb": {"isomer_shift_mm_per_s": 1.89, "quadrupole_coupling_mm_per_s": 2.79, "Vzz_1e21_V_per_m2": -6.36, "asymmetry": 0.79, "Vzz_axis": "at right angles to c"}}}, "structure": {"cell": {"a": 8.665, "c": 5.848}, "sites": [["Zr", "4d", "1/3", "2/3", 0], ["Zr", "6g", 0.2667, 0, 0.25], ["Ga", "2b", 0, 0, 0], ["Sb", "6g", 0.6102, 0, 0.25]], "relaxed_in": "r²SCAN", "starting_structure": "a calculated one from the Open Quantum Materials Database"}, "ground_state": {"method": "r²SCAN", "program": "dft", "energy_above_hull_meV_per_atom": 0, "magnetic_order": "none"}, "notes_on_the_results": {"notes": ["By Löwdin's projections, Sb's valence shell holds 1.47 s and 3.62 p electrons, of which the p orbital along the axis of Vzz holds 1.25 electrons, and the two across it 1.18 each on average. These counts move charge from anions to cations, so they compare only between sites with like neighbours, and to about 0.03 electron. In our tests an imbalance of under 0.2 electron followed the gradient poorly. In a few test crystals an s electron was worth about −19 mm/s of shift, and a p electron +1."]}, "run_times": {"this_property": ["r²SCAN single point with electric field gradients, 2 runs (18 atoms): 14 s (324 k-points) and 17 s (704 k-points) on 16 vCPUs (AMD EPYC).", "r²SCAN single point (18 atoms, 324 k-points): 20 s on 16 vCPUs (AMD EPYC).", "Together these used 14 vCPU-minutes."]}}